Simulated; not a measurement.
{"formula": "MnFeCoSi", "space_group": "F-43m", "property": "magnetocrystalline anisotropy and orbital moments", "method": {"name": "r²SCAN with spin–orbit coupling, by second variation with a local stand-in for r²SCAN's exchange–correlation kernel in the spins' response", "program": "dft", "known_error": "We haven't tested its orbital moments against measurements."}, "notes": ["Orbital moments are means over a site's atoms, within atomic spheres, in second variation, and positive where parallel to the atom's spin.", "The finest k-mesh has 1,024 points, with 38 empty bands and a smearing of 0.1 eV.", "The remaining notes are on the crystal's structure and ground state.", "A crystal with this formula and space group has been made, but this one began from another, predicted structure, and needn't have the same arrangement of atoms.", "r²SCAN puts the magnetic metals Cr, Fe and Co too low in energy beside many of their compounds, so one that has been made can seem unstable, most of all where that element is among its competing phases.", "r²SCAN can give a metal moments that are too large, or that the real one lacks, and can choose the wrong order."], "caution": "The crystal's structure or ground state is in some doubt; see the notes after the results.", "structure": {"cell": {"a": 5.645}, "sites": [["Mn", "4a", 0, 0, 0], ["Fe", "4c", 0.25, 0.25, 0.25], ["Co", "4b", 0.5, 0.5, 0.5], ["Si", "4d", 0.75, 0.75, 0.75]], "relaxed_in": "r²SCAN", "starting_structure": "a calculated one from the Open Quantum Materials Database"}, "values": {"anisotropy_constant_MJ_per_m3": null, "spin_magnetisation_T": 1.64, "orbital_moments_μB": {"spins along a": {"Mn": 0.02, "Fe": 0.032, "Co": 0.056}}}, "measured": ["Measured: saturation moment per atom 0.8825 μB (single crystal, 50 K, magnetometry).", "Measured: saturation moment per atom 0.925 μB (quaternary Heusler, Y-type (LiMgPdSn))."], "ground_state": {"method": "r²SCAN", "program": "dft", "energy_above_hull_meV_per_atom": 160, "magnetic_order": "ferromagnetic"}, "notes_on_the_results": {"notes": ["Spin–orbit coupling is added to the collinear state by second variation. In r²SCAN the spin moments within atomic spheres are Mn 2.45, Fe 2.63, Co 1.47, Si −0.06 μB.", "The crystal and its order are cubic, so to second order in the coupling no direction is favoured. The fourth-order constant that is left isn't calculated. In a metal it is usually some hundredths of a MJ/m³, but can be much more where an atom has a large orbital moment.", "The remaining notes are on the crystal's structure and ground state.", "Another structure of this formula, one from OQMD in space group F-43m too but with its atoms arranged differently, lies 90 meV per atom below the crystal."]}, "run_times": {"this_property": ["r²SCAN single point with force-theorem magnetic anisotropy (4 atoms, 1,024 k-points, spin-polarised): 46 s on 4 vCPUs (Intel Xeon)."]}}